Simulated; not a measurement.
{"formula": "MgAlSi", "space_group": "P4/nmm", "property": "electric field gradients and quadrupole couplings", "method": {"name": "r²SCAN", "program": "dft", "known_error": "In our tests on 74 crystals, 83 quadrupole couplings of various elements lay typically 10% from the measured ones, and within 25% four times in five, though small ones can be far off."}, "notes": ["The gradients are for atoms at rest. Vzz is the tensor's principal value of largest size. A coupling is the size of eQVzz/h, for the isotope's tabulated quadrupole moment Q (Stone, IAEA, INDC(NDS)-0833, 2021)."], "caution": "Some of these results are doubtful; see the notes after them.", "values": {"sites": {"Mg": {"Vzz_1e21_V_per_m2": -1.16, "asymmetry": 0.0, "isotope": "25Mg", "quadrupole_coupling_size_MHz": 5.6, "highest_NQR_line_MHz": 1.68}, "Al": {"Vzz_1e21_V_per_m2": -0.09, "asymmetry": 0.0, "Vzz_axis": "along c", "isotope": "27Al", "quadrupole_coupling_size_MHz": 0.325, "highest_NQR_line_MHz": 0.097}, "Si": {"Vzz_1e21_V_per_m2": -0.62, "asymmetry": 0.0}}}, "structure": {"origin_choice": 2, "cell": {"a": 4.011, "c": 6.656}, "sites": [["Mg", "2c", 0.25, 0.25, 0.3503], ["Al", "2a", 0.75, 0.25, 0], ["Si", "2c", 0.25, 0.25, 0.7567]], "relaxed_in": "r²SCAN", "starting_structure": "a calculated one from the Alexandria database"}, "ground_state": {"method": "r²SCAN", "program": "dft", "energy_above_hull_meV_per_atom": 104, "magnetic_order": "none"}, "notes_on_the_results": {"notes": ["At Al, a coarser mesh of k-points changes the gradient by 19%.", "By Löwdin's projections, Al's p orbital along the axis of Vzz holds 0.79 electrons, and the two across it 0.70 each on average. These counts move charge from anions to cations, so they compare only between sites with like neighbours, and to about 0.03 electron. In our tests an imbalance of under 0.2 electron followed the gradient poorly.", "At Mg and Si, a coarser mesh of k-points may change the gradient by up to a quarter, or by 0.04 × 10²¹ V/m² where it is small.", "The remaining notes are on the crystal's structure and ground state.", "Another structure of this formula, one from the Materials Project in space group Pnma, lies 27 meV per atom below the crystal."]}, "run_times": {"this_property": ["r²SCAN single point with electric field gradients (6 atoms, 3,600 k-points): 7 s on 16 vCPUs (AMD EPYC).", "r²SCAN single point with electric field gradients (6 atoms, 1,694 k-points): 11 s on 4 vCPUs (Intel Xeon).", "r²SCAN single point (6 atoms, 810 k-points): 6 s on 4 vCPUs (AMD EPYC).", "Together these used 3.0 vCPU-minutes."]}}